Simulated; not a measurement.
{"formula": "Nd3RuO7", "space_group": "Amm2", "property": "Mössbauer parameters", "of": {"nucleus": "99Ru"}, "method": {"name": "r²SCAN", "program": "our DFT code", "known_error": "In our tests its isomer shifts missed 11 measured ones by 0.06 mm/s on average, of a range of 1.9."}, "notes": ["The parameters are for atoms at rest. Velocities are for the γ ray of 89.4 keV. The coupling is eQVzz, for the excited level's tabulated quadrupole moment Q of +231 mb (Stone, IAEA, INDC(NDS)-0833, 2021).", "The hyperfine field rests on the calculated magnetic order, leaves out its orbital and dipolar parts, which can be as large, and isn't given as a value. In our tests on two oxides, with parallel spins, it was 0.9 and 2.9 times the measured one.", "The isomer shift is against Ru metal, from the density at the nucleus by a straight line that is fitted to the measured shifts of 11 sites. Four of those are complex ions, which we calculated in salts of our own choice. We haven't compared this nucleus's calculated couplings with measured ones. Any hyperfine field from the 4f moments of Nd is left out.", "The gradients are those of the magnetic state, whose order, uneven filling of the orbitals or slight distortion can give a site a gradient or an asymmetry that the structure's symmetry forbids.", "The gradient at Ru depends on how its open d shell is filled, which spin–orbit coupling, left out here, can change. In our tests on four salts of Fe with nearly degenerate d orbitals, the splittings were mostly 1.6 to 3 times too large.", "The remaining notes are on the crystal's structure and ground state.", "Nd is calculated as trivalent, with its 4f electrons held in the core, so their moment and levels are left out. Its PAW file is pslibrary's, regenerated with an added f projector that was set by agreement with VASP.", "r²SCAN can choose the wrong magnetic order, or give one to a crystal that really has none."], "caution": "The crystal's structure or ground state is in some doubt; see the notes after the results.", "structure": {"cell": {"a": 7.514, "b": 10.921, "c": 7.505}, "sites": [["Nd", "4c", 0.2475, 0, 0], ["Nd", "4d", 0, 0.2184, 0.3386], ["Nd", "4e", 0.5, 0.2252, 0.7235], ["Ru", "4c", 0.2515, 0, 0.5347], ["O", "2a", 0, 0, 0.4583], ["O", "2b", 0.5, 0, 0.6216], ["O", "4d", 0, 0.1331, 0.0582], ["O", "4e", 0.5, 0.1308, 0.0027], ["O", "8f", 0.2111, 0.1248, 0.7229], ["O", "8f", 0.2934, 0.127, 0.3628]], "relaxed_in": "r²SCAN", "starting_structure": "a calculated one from the Materials Project"}, "values": {"sites": {"Ru": {"isomer_shift_mm_per_s": 0.03, "quadrupole_coupling_mm_per_s": 0.64, "Vzz_1e21_V_per_m2": 8.24, "asymmetry": 0.07, "Vzz_axis": "towards a neighbouring O", "contact_hyperfine_field_T": null}}}, "ground_state": {"method": "r²SCAN", "program": "our DFT code", "energy_above_hull_meV_per_atom": 0, "magnetic_order_without_4f_moments": "antiferromagnetic"}, "notes_on_the_results": {"notes": ["At Ru the calculation gives a contact hyperfine field of size 48.7 T.", "By Löwdin's projections, Ru's d orbitals hold 5.96 electrons, and dxy + dx²−y² − (dxz + dyz)/2 − dz² is +0.04, with z along the axis of Vzz. These counts move charge from anions to cations, so they compare only between sites with like neighbours, and to about 0.03 electron. A positive imbalance makes Vzz more positive, but uneven p orbitals, which aren't counted, often outweigh it.", "The remaining notes are on the crystal's structure and ground state.", "The crystal's relaxation began in space group P2_1/m with 44 atoms in the primitive cell, and didn't keep that symmetry, though it ended within 0.03 Å of some that it had lacked.", "Without a U, the gap in r²SCAN of a compound with moments on an open d shell can be several times too narrow.", "The ground state leaves out spin–orbit coupling, which is strong on Ru, and can change or remove the moments, and with them the order and any gap."]}, "run_times": {"this_property": ["Our DFT code, r²SCAN single point with electric field gradients (88 atoms, 32 k-points, spin-polarised): 5.0 min on 16 vCPUs (AMD EPYC).", "Our DFT code, r²SCAN single point (88 atoms, 32 k-points, spin-polarised): 5.7 min on 16 vCPUs (AMD EPYC).", "Together these used 2.9 vCPU-hours."]}}